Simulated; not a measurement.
{"material": "MoN on α-Ga₂O₃(11-20)", "family": "contacts to zinc oxide and gallium oxide", "design": {"semiconductor": "alpha-Ga2O3", "face": "(11-20)", "contact": "MoN"}, "name": "MoN on α-Ga₂O₃(11-20)", "semiconductor": "alpha-Ga2O3", "semiconductor_face": "(11-20)", "contact": "MoN", "contact_structure": "rock salt", "contact_space_group": "Fm-3m", "spin": "none, so any magnetic order is left out", "terminating_element": null, "segregated_element": null, "method": "Periodic cells of alternating semiconductor and contact, each with two interfaces and its own orientation of the contact, which takes the strain. The learned potential PET-MAD chose each cell's endings and arrangement. Our DFT code then relaxed all but the semiconductor's middle in r²SCAN (PAW, 480 eV). A barrier joins r²SCAN's Fermi level to the bulk's HSE06 band edges through the electrostatic potential in that middle, with spin–orbit coupling in the valence edge. It and the interface energy are means of the cell's two interfaces. The interface energy is against the bulk semiconductor and a bulk supercell of the strained contact that is free to distort, at the chemical potentials given, which are in the middle of any range that is left free, and against the pure element for any added atoms. That supercell has the area in which the cell was searched, and is at least 8 Å thick. The interface energy with no reservoir has each cell at the potentials that favour it least, of those that the two crystals allow. A relaxation has settled once its forces are under 0.12 eV/Å and the next step promises under 0.03 eV, or once they are under 0.35 eV/Å and two steps have gained under 0.03 eV.", "check_against_measurements": {"summary": "This method failed its comparison with measurements on such contacts. Against published electron barriers of 28 contacts on ZnO and β-Ga₂O₃, it was 0.57 eV off (root mean square), and 0.28 eV too low on average. The difference between two contacts was 0.75 eV off, which is worse than the 0.25 eV of predicting none, as it makes barriers vary with the metal far more than measured ones do. Compounds and interface energies are unchecked. That comparison came before the search was made to favour stoichiometric faces, and a rerun of most of its cases was still worse than predicting none. The calculated gaps of ZnO and β-Ga₂O₃ are only 2.50 and 4.19 eV, against a measured 3.35 (as quoted in Allen's thesis, University of Canterbury, 2008) and 4.88 (as quoted by Mock et al., Physical Review B 96, 245205, 2017), so hole barriers are probably too low. So these values are this method's, and aren't known to be a real contact's.", "properties": {}}, "notes": ["with one cell, the barrier is that of the arrangement found, and another search could give a different one", "every interface is clean and at 0 K; the search lets the outer 3 to 4 Å of each crystal mix, which for a reactive metal can take up most or all of the contact, as that may be only 11 Å thick", "the search is short and can miss the lowest arrangement, and the barriers have no image lowering or band bending", "the k-mesh is shifted to leave out the zone's centre, so states at a band's very edge aren't sampled; a negative barrier means that the Fermi level lies in the band, and its size is rough", "VASP supplied the band edges' small steps from the k-mesh to the true extrema, and the spin–orbit shift", "in choosing the cells, any more or less O than a stoichiometric face has was priced at whichever end of the semiconductor's range of chemical potentials favours it least"], "caution": "Some of these results are doubtful; see the notes after them.", "electron_barrier_eV": 0.32, "hole_barrier_eV": 4.3, "hse06_band_gap_eV": 4.62, "interface_energy_J_per_m2": 0.18, "interface_energy_with_no_reservoir_J_per_m2": 0.2, "values_are": "means over the cells", "cells_without_a_result": 0, "barrier_standard_error_eV": 0.59, "barrier_standard_error_is": "from the difference between a cell's two interfaces", "chemical_potentials_against_the_elements_eV": {"Ga": -2.59, "O": -1.72, "Mo": -0.08, "N": -0.08}, "cells": [{"contact_face": "(110)", "contact_strains_percent": [3.6, -5.9], "area_angstrom2": 38.7, "formula": "Ga40Mo23N24O60", "electron_barrier_eV": 0.32, "hole_barrier_eV": 4.3, "interface_energy_J_per_m2": 0.18, "rough_electron_barriers_at_the_semiconductors_upper_and_lower_faces_from_the_field_in_its_middle_eV": [-0.27, 0.91], "k_mesh": [6, 4, 1], "largest_force_eV_per_angstrom": 0.13, "relaxation_settled": true, "thickest_mixed_layer_angstrom": 0.0, "contact_atoms": 47, "contact_atoms_over_3.6_angstrom_from_the_semiconductors": 24, "structure_from_the_learned_potential": {"lattice_angstrom": [[5.325, 0.0, 0.0], [0.659, 7.264, 0.0], [2.761, 3.479, 38.364]], "species": ["Mo", "Mo", "Mo", "N", "N", "N", "N", "N", "N", "Mo", "Mo", "Mo", "Mo", "Mo", "N", "N", "N", "O", "O", "O", "Ga", "Ga", "Ga", "Ga", "O", "O", "O", "O", "O", "O", "Ga", "Ga", "Ga", "Ga", "O", "O", "O", "O", "O", "O", "Ga", "Ga", "Ga", "Ga", "O", "O", "O", "O", "O", "O", "Ga", "Ga", "Ga", "Ga", "O", "O", "O", "O", "O", "O", "Ga", "Ga", "Ga", "Ga", "O", "O", "O", "O", "O", "O", "Ga", "Ga", "Ga", "Ga", "O", "O", "O", "O", "O", "O", "Ga", "Ga", "Ga", "Ga", "O", "O", "O", "O", "O", "O", "Ga", "Ga", "Ga", "Ga", "O", "O", "O", "O", "O", "O", "Ga", "Ga", "Ga", "Ga", "O", "O", "O", "O", "O", "O", "Ga", "Ga", "Ga", "Ga", "O", "O", "O", "N", "N", "N", "Mo", "Mo", "Mo", "Mo", "Mo", "Mo", "N", "N", "N", "N", "N", "N", "Mo", "Mo", "Mo", "Mo", "Mo", "Mo", "N", "N", "N", "Mo", "Mo", "Mo", "N", "N", "N"], "cartesian_positions_angstrom": [[1.418, 4.311, -16.722], [5.157, 6.756, -16.673], [2.965, 1.962, -16.662], [0.965, 0.664, -16.411], [4.787, 3.098, -16.444], [3.186, 5.513, -16.397], [0.581, 5.475, -15.118], [3.65, 0.717, -15.077], [2.106, 3.069, -15.072], [2.658, 6.845, -14.72], [0.322, 2.037, -14.702], [4.18, 4.313, -14.661], [4.91, 6.646, -13.641], [1.174, 4.112, -13.59], [0.824, 0.552, -13.381], [3.101, 5.444, -13.34], [4.788, 3.063, -13.162], [5.793, 5.48, -12.077], [3.502, 0.573, -12.037], [2.077, 3.04, -12.024], [1.555, 1.034, -11.51], [4.018, 2.555, -11.413], [1.976, 4.716, -11.047], [4.316, 6.207, -11.004], [2.427, 6.549, -10.504], [3.851, 4.364, -10.491], [5.494, 1.791, -10.408], [2.85, 1.822, -9.839], [1.16, 4.323, -9.433], [5.141, 6.574, -9.405], [1.401, 2.52, -8.79], [4.271, 1.11, -8.757], [1.674, 6.248, -8.666], [4.632, 4.638, -8.664], [0.894, 0.749, -8.009], [4.776, 2.881, -8.004], [3.154, 5.447, -7.779], [5.818, 5.444, -7.202], [2.128, 2.914, -7.036], [3.532, 0.715, -7.023], [1.968, 4.659, -6.224], [4.343, 6.232, -6.221], [1.638, 1.066, -6.231], [4.016, 2.568, -6.228], [3.867, 4.345, -5.502], [2.445, 6.551, -5.503], [5.491, 1.817, -5.272], [2.827, 1.816, -4.739], [1.202, 4.34, -4.507], [5.112, 6.554, -4.506], [1.357, 2.582, -3.738], [4.298, 1.05, -3.738], [4.627, 4.682, -3.738], [1.687, 6.214, -3.738], [0.873, 0.713, -2.982], [4.781, 2.919, -2.982], [3.157, 5.448, -2.76], [5.819, 5.448, -2.225], [3.536, 0.713, -2.003], [2.119, 2.919, -2.003], [4.349, 6.214, -1.246], [1.965, 4.682, -1.246], [1.635, 1.05, -1.246], [4.019, 2.582, -1.246], [3.865, 4.345, -0.489], [2.449, 6.551, -0.489], [5.49, 1.816, -0.267], [2.827, 1.816, 0.267], [1.203, 4.345, 0.489], [5.111, 6.551, 0.489], [1.357, 2.582, 1.246], [4.298, 1.05, 1.246], [4.627, 4.682, 1.246], [1.687, 6.214, 1.246], [0.873, 0.713, 2.003], [4.781, 2.919, 2.003], [3.157, 5.448, 2.225], [0.494, 5.448, 2.76], [3.536, 0.713, 2.982], [2.119, 2.919, 2.982], [4.349, 6.214, 3.738], [1.965, 4.682, 3.738], [1.635, 1.05, 3.738], [4.019, 2.582, 3.738], [3.861, 4.339, 4.518], [2.452, 6.556, 4.516], [5.49, 1.816, 4.751], [2.827, 1.816, 5.286], [1.208, 4.35, 5.514], [5.104, 6.547, 5.513], [1.356, 2.572, 6.23], [4.3, 1.062, 6.23], [1.68, 6.227, 6.217], [4.63, 4.666, 6.221], [0.866, 0.708, 7.03], [4.788, 2.921, 7.036], [3.154, 5.447, 7.228], [5.816, 5.447, 7.797], [2.109, 2.891, 8.02], [3.547, 0.741, 8.02], [4.336, 6.236, 8.677], [1.973, 4.662, 8.679], [1.601, 1.083, 8.749], [4.056, 2.541, 8.761], [2.477, 6.57, 9.474], [3.831, 4.323, 9.474], [0.174, 1.811, 9.828], [2.834, 1.811, 10.371], [1.182, 4.363, 10.51], [5.123, 6.542, 10.518], [4.626, 4.724, 11.104], [1.67, 6.183, 11.115], [1.426, 2.623, 11.334], [4.208, 0.998, 11.39], [4.768, 2.974, 12.018], [0.88, 0.639, 12.065], [3.147, 5.465, 12.099], [1.987, 2.992, 13.322], [3.612, 0.634, 13.337], [5.775, 5.419, 13.386], [4.007, 4.216, 13.698], [2.513, 6.762, 13.705], [0.201, 1.92, 13.771], [4.765, 6.463, 14.846], [2.537, 1.656, 14.859], [0.986, 4.08, 14.873], [2.915, 5.308, 15.096], [0.713, 0.453, 15.127], [4.457, 2.888, 15.196], [4.881, 6.568, 16.991], [2.653, 1.734, 17.01], [1.113, 4.165, 17.017], [3.016, 5.382, 17.183], [0.806, 0.535, 17.195], [4.564, 2.962, 17.223], [5.283, 5.141, 18.426], [1.513, 2.71, 18.426], [3.082, 0.28, 18.418], [1.953, 6.414, 18.742], [3.493, 3.998, 18.738], [5.061, 1.56, 18.747], [2.663, 5.118, 20.425], [4.202, 2.733, 20.44], [0.448, 0.327, 20.42], [4.638, 6.395, 20.122], [0.841, 3.996, 20.164], [2.403, 1.577, 20.118]]}, "structure_relaxed_in_r2scan": {"lattice_angstrom": [[5.325, 0.0, 0.0], [0.659, 7.264, 0.0], [2.688, 3.396, 38.237]], "species": ["Mo", "Mo", "Mo", "N", "N", "N", "N", "N", "N", "Mo", "Mo", "Mo", "Mo", "Mo", "N", "N", "N", "O", "O", "O", "Ga", "Ga", "Ga", "Ga", "O", "O", "O", "O", "O", "O", "Ga", "Ga", "Ga", "Ga", "O", "O", "O", "O", "O", "O", "Ga", "Ga", "Ga", "Ga", "O", "O", "O", "O", "O", "O", "Ga", "Ga", "Ga", "Ga", "O", "O", "O", "O", "O", "O", "Ga", "Ga", "Ga", "Ga", "O", "O", "O", "O", "O", "O", "Ga", "Ga", "Ga", "Ga", "O", "O", "O", "O", "O", "O", "Ga", "Ga", "Ga", "Ga", "O", "O", "O", "O", "O", "O", "Ga", "Ga", "Ga", "Ga", "O", "O", "O", "O", "O", "O", "Ga", "Ga", "Ga", "Ga", "O", "O", "O", "O", "O", "O", "Ga", "Ga", "Ga", "Ga", "O", "O", "O", "N", "N", "N", "Mo", "Mo", "Mo", "Mo", "Mo", "Mo", "N", "N", "N", "N", "N", "N", "Mo", "Mo", "Mo", "Mo", "Mo", "Mo", "N", "N", "N", "Mo", "Mo", "Mo", "N", "N", "N"], "cartesian_positions_angstrom": [[1.456, 4.392, -16.669], [5.24, 6.805, -16.69], [3.028, 1.968, -16.586], [1.04, 0.702, -16.427], [4.843, 3.117, -16.375], [3.236, 5.546, -16.389], [0.647, 5.552, -15.013], [3.692, 0.734, -15.069], [2.198, 3.098, -15.049], [2.645, 6.856, -14.679], [0.402, 2.002, -14.665], [4.18, 4.384, -14.604], [4.854, 6.662, -13.609], [1.157, 4.077, -13.598], [0.774, 0.55, -13.327], [3.138, 5.454, -13.199], [4.794, 3.07, -13.156], [5.793, 5.453, -12.03], [3.472, 0.599, -11.97], [2.072, 3.038, -11.974], [1.524, 1.028, -11.516], [4.001, 2.553, -11.433], [1.974, 4.729, -11.048], [4.301, 6.184, -11.016], [2.419, 6.554, -10.459], [3.844, 4.352, -10.448], [5.482, 1.801, -10.359], [2.846, 1.834, -9.775], [1.167, 4.332, -9.402], [5.118, 6.562, -9.387], [1.392, 2.521, -8.794], [4.27, 1.108, -8.771], [1.667, 6.245, -8.675], [4.627, 4.638, -8.676], [0.883, 0.739, -7.979], [4.78, 2.889, -7.973], [3.15, 5.445, -7.733], [5.816, 5.446, -7.174], [2.121, 2.91, -7.004], [3.533, 0.721, -6.996], [1.966, 4.663, -6.23], [4.342, 6.23, -6.226], [1.637, 1.066, -6.239], [4.015, 2.568, -6.234], [3.86, 4.336, -5.472], [2.453, 6.562, -5.472], [5.49, 1.817, -5.248], [2.828, 1.818, -4.715], [1.204, 4.343, -4.49], [5.106, 6.552, -4.487], [1.357, 2.582, -3.738], [4.298, 1.05, -3.738], [4.627, 4.682, -3.738], [1.687, 6.214, -3.738], [0.873, 0.713, -2.982], [4.781, 2.919, -2.982], [3.157, 5.448, -2.76], [5.819, 5.448, -2.225], [3.536, 0.713, -2.003], [2.119, 2.919, -2.003], [4.349, 6.214, -1.246], [1.965, 4.682, -1.246], [1.635, 1.05, -1.246], [4.019, 2.582, -1.246], [3.865, 4.345, -0.489], [2.449, 6.551, -0.489], [5.49, 1.816, -0.267], [2.827, 1.816, 0.267], [1.203, 4.345, 0.489], [5.111, 6.551, 0.489], [1.357, 2.582, 1.246], [4.298, 1.05, 1.246], [4.627, 4.682, 1.246], [1.687, 6.214, 1.246], [0.873, 0.713, 2.003], [4.781, 2.919, 2.003], [3.157, 5.448, 2.225], [0.494, 5.448, 2.76], [3.536, 0.713, 2.982], [2.119, 2.919, 2.982], [4.349, 6.214, 3.738], [1.965, 4.682, 3.738], [1.635, 1.05, 3.738], [4.019, 2.582, 3.738], [3.865, 4.343, 4.5], [2.448, 6.553, 4.501], [5.489, 1.815, 4.726], [2.827, 1.816, 5.258], [1.204, 4.342, 5.483], [5.112, 6.555, 5.481], [1.357, 2.572, 6.237], [4.3, 1.061, 6.233], [1.682, 6.227, 6.227], [4.631, 4.67, 6.228], [0.871, 0.716, 7.007], [4.786, 2.916, 7.007], [3.156, 5.45, 7.201], [5.817, 5.448, 7.755], [2.115, 2.899, 7.986], [3.536, 0.731, 7.982], [4.337, 6.24, 8.691], [1.977, 4.664, 8.687], [1.6, 1.084, 8.765], [4.057, 2.532, 8.761], [2.464, 6.56, 9.455], [3.852, 4.327, 9.436], [0.172, 1.816, 9.776], [2.846, 1.812, 10.32], [1.192, 4.352, 10.469], [5.125, 6.544, 10.48], [4.648, 4.708, 11.087], [1.653, 6.176, 11.134], [1.476, 2.638, 11.366], [4.235, 1.013, 11.394], [4.801, 2.974, 12.004], [0.9, 0.66, 12.018], [3.163, 5.457, 12.038], [2.032, 3.003, 13.285], [3.68, 0.65, 13.299], [5.862, 5.462, 13.292], [4.03, 4.309, 13.698], [2.584, 6.748, 13.707], [0.291, 1.911, 13.813], [4.817, 6.457, 14.771], [2.573, 1.645, 14.783], [0.994, 4.093, 14.784], [2.958, 5.318, 15.097], [0.768, 0.427, 15.111], [4.461, 2.926, 15.13], [4.829, 6.495, 16.904], [2.596, 1.672, 16.913], [1.047, 4.087, 16.916], [3.048, 5.362, 17.193], [0.828, 0.524, 17.195], [4.587, 2.95, 17.203], [5.275, 5.093, 18.352], [1.493, 2.671, 18.35], [3.067, 0.237, 18.335], [1.851, 6.323, 18.626], [3.406, 3.894, 18.632], [4.963, 1.462, 18.64], [2.593, 5.119, 20.348], [4.173, 2.645, 20.348], [0.417, 0.225, 20.37], [4.579, 6.337, 20.095], [0.785, 3.929, 20.099], [2.348, 1.494, 20.051]]}}], "notes_on_the_results": {"notes": ["at this strain the contact's ideal crystal is unstable, and distorts in the cell as it does in the bulk; the interface energy is rough, since a thin film needn't distort just as that bulk does, and each 0.03 eV an atom between them is worth about 0.3 J/m², or 29% of a typical 1 J/m²", "at electron barriers under 0.27 eV the Fermi level is inside r²SCAN's own conduction band, whose electrons may hold the barrier up", "the learned potential has this contact's own cell up to 44% from r²SCAN's, so its choice of cells is less sure"]}, "run_times": ["structure search with the learned potential PET-MAD, 2 runs (138 to 147 atoms): 715 to 830 s each on 16 vCPUs (AMD EPYC).", "r²SCAN relaxation in our DFT code (147 atoms): 668 s on 16 vCPUs (Intel Xeon).", "r²SCAN single point in our DFT code (147 atoms): 474 s on 16 vCPUs (Intel Xeon).", "relaxation of the strained bulk contact with the learned potential PET-MAD (2 atoms): 20 s on 4 vCPUs (Intel Xeon).", "relaxations of a shaken bulk supercell with the learned potential PET-MAD (36 atoms): 41 s on 16 vCPUs (Intel Xeon).", "r²SCAN relaxation of a bulk supercell of the contact in our DFT code (36 atoms): 16 s on 16 vCPUs (AMD EPYC).", "r²SCAN single point of a bulk supercell of the contact in our DFT code, 2 runs (36 atoms): 30 to 31 s each on 16 vCPUs (AMD EPYC).", "r²SCAN single points of the bulk references in our DFT code (2 atoms): 3 s on 16 vCPUs (AMD EPYC)."]}